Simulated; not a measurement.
{"series": "A free film of cubic (Fm-3m) HfO2 with (110) faces, 8 layers of cations thick, at its crystal's own lattice, with both faces ended alike", "what_changes": "the ending", "about": "These values are gathered from the members' own records, and the series may have further members that aren't given here. A pair of members is compared in the methods that have both. The methods disagree on it if two put it in opposite orders, each by more than any stated margin, and it's otherwise too close to tell if one is within that margin. Signs are counted likewise. A percentage is null where the mean size is within the margin. Agreement between methods doesn't show that they're right.", "quantities": [{"quantity": "the film's gap, in eV", "methods_and_checks": [{"for": ["bare"], "about": "Single points, in VASP unless another code is named, on r²SCAN+rVV10 structures that the learned potential PET-MAD searched, at 0 K with static nuclei. One-shot HSE06 is HSE06's energy and levels on r²SCAN+rVV10's orbitals, without self-consistency. The crystals' ionisation energies in HSE06, one-shot or self-consistent, against 9 from photoemission on oxides and GaN: 7% off on average (our mark is 10%), and 3 are too large in size; the changes between them are 71% off (mark 50%), and 24 of 27 go the right way. This missed our marks. A search with twice the effort, from another seed, found a lower form, by over 0.02 J/m², in 0 of 40 bare films that keep their phase. The largest gain was 0.00 J/m², or 0% of their mean surface energy. The records give the forms so found, but a film with no such start may have missed as much. One-shot gaps are wider than self-consistent ones by 10% in TiO2, 32% in CeO2, and within 5% of them in our other compounds that had both."}, {"for": ["2 × (H2O taken up) on each face", "3 × (H2O taken up) on each face"], "about": "Single points, in VASP unless another code is named, on r²SCAN+rVV10 structures that the learned potential PET-MAD searched, at 0 K with static nuclei. One-shot HSE06 is HSE06's energy and levels on r²SCAN+rVV10's orbitals, without self-consistency. The crystals' ionisation energies in HSE06, one-shot or self-consistent, against 9 from photoemission on oxides and GaN: 7% off on average (our mark is 10%), and 3 are too large in size; the changes between them are 71% off (mark 50%), and 24 of 27 go the right way. This missed our marks. A search with twice the effort, from another seed, found a lower form, by over 0.02 J/m², in 3 of 34 films with an ending or moved ions that keep their phase. The largest gain was 0.09 J/m², or 8% of their mean surface energy. The records give the forms so found, but a film with no such start may have missed as much. With hydrogen on the faces, the levels depend on which of several nearly tied arrangements is lowest. In 33 of our first 94 watered films with several forms, those within 0.1 eV of each other differed by over 0.5 eV in the vacuum's step, and by up to 1.9 eV, or 30% of an ionisation energy. One-shot gaps are wider than self-consistent ones by 10% in TiO2, 32% in CeO2, and within 5% of them in our other compounds that had both."}], "members": [{"member": "bare", "note": "It has left its phase, as it was cut.", "r²SCAN+rVV10": 3.97, "one-shot HSE06": 5.13, "HSE06": 4.99}, {"member": "2 × (H2O taken up) on each face", "note": "It has left its phase, as it was cut, and its middle fits the polar orthorhombic (Pca2₁) crystal.", "r²SCAN+rVV10": 4.91, "one-shot HSE06": 5.82}, {"member": "3 × (H2O taken up) on each face", "note": "It has left its phase, as it was cut, and its middle fits the polar orthorhombic (Pca2₁) crystal. Some of its molecules are on no cation, and its levels depend on how those are turned, so they aren't compared."}], "agreement": {"margin": 0.05, "all methods": {"on_each_member's_sign": {"agree": 2, "disagree": 0}, "on_each_pair's_order": {"agree": 1, "disagree": 0}}, "one-shot HSE06 against r²SCAN+rVV10": {"on_each_member's_sign": {"agree": 2, "disagree": 0}, "on_each_pair's_order": {"agree": 1, "disagree": 0}, "mean_difference": 1.03, "mean_absolute_difference_as_percent_of_the_mean_size": 23.3, "mean_absolute_difference_in_changes_between_members_as_percent_of_their_mean_size": 26.6}}}, {"quantity": "the film's energy over the compound's usual crystal, against free H2O at 0 K, in meV per cation", "methods_and_checks": ["Single points, in VASP unless another code is named, on r²SCAN+rVV10 structures that the learned potential PET-MAD searched, at 0 K with static nuclei. One-shot HSE06 is HSE06's energy and levels on r²SCAN+rVV10's orbitals, without self-consistency. r²SCAN+rVV10's adsorption energies of water, with no vibrations, against 10 heats measured on oxides' powders: 39% off on average (our mark is 25%), and 10 are too large in size; the changes between them are 59% off (mark 50%), and 26 of 33 go the right way. This missed our marks. r²SCAN+rVV10's adsorption energies of water and ammonia, with no vibrations, against 6 from thermal desorption off single faces of TiO2 and MgO: 24% off on average (our mark is 25%), and 5 are too large in size; the changes between them are 40% off (mark 50%), and 6 of 6 go the right way. This met our marks. r²SCAN+rVV10's surface energies with water, against 7 measured on powders: 62% off on average (our mark is 25%), and 0 are too large in size; the changes between them are 92% off (mark 50%), and 13 of 17 go the right way. This missed our marks. A search with twice the effort, from another seed, found a lower form, by over 0.02 J/m², in 3 of 34 films with an ending or moved ions that keep their phase. The largest gain was 0.09 J/m², or 8% of their mean surface energy. The records give the forms so found, but a film with no such start may have missed as much."], "members": [{"member": "2 × (H2O taken up) on each face", "note": "It has left its phase, as it was cut, and its middle fits the polar orthorhombic (Pca2₁) crystal.", "r²SCAN+rVV10": 129.2, "r²SCAN": 111.7, "PBEsol": 89.0, "LDA": 36.8, "one-shot HSE06": 120.2}, {"member": "3 × (H2O taken up) on each face", "note": "It has left its phase, as it was cut, and its middle fits the polar orthorhombic (Pca2₁) crystal. Some of its molecules are on no cation, and its levels depend on how those are turned, so they aren't compared.", "r²SCAN+rVV10": -12.2, "r²SCAN": -10.9, "PBEsol": -27.9, "LDA": -129.6, "one-shot HSE06": 21.4}], "agreement": {"margin": 3.0, "all methods": {"on_each_member's_sign": {"agree": 1, "disagree": 1}, "on_each_pair's_order": {"agree": 1, "disagree": 0}}, "r²SCAN against r²SCAN+rVV10": {"on_each_member's_sign": {"agree": 2, "disagree": 0}, "on_each_pair's_order": {"agree": 1, "disagree": 0}, "mean_difference": -8.1, "mean_absolute_difference_as_percent_of_the_mean_size": 13.3, "mean_absolute_difference_in_changes_between_members_as_percent_of_their_mean_size": 13.3}, "PBEsol against r²SCAN+rVV10": {"on_each_member's_sign": {"agree": 2, "disagree": 0}, "on_each_pair's_order": {"agree": 1, "disagree": 0}, "mean_difference": -27.9, "mean_absolute_difference_as_percent_of_the_mean_size": 39.5, "mean_absolute_difference_in_changes_between_members_as_percent_of_their_mean_size": 17.3}, "LDA against r²SCAN+rVV10": {"on_each_member's_sign": {"agree": 2, "disagree": 0}, "on_each_pair's_order": {"agree": 1, "disagree": 0}, "mean_difference": -105.0, "mean_absolute_difference_as_percent_of_the_mean_size": 148.4, "mean_absolute_difference_in_changes_between_members_as_percent_of_their_mean_size": 17.7}, "one-shot HSE06 against r²SCAN+rVV10": {"on_each_member's_sign": {"agree": 1, "disagree": 1}, "on_each_pair's_order": {"agree": 1, "disagree": 0}, "mean_difference": 12.3, "mean_absolute_difference_as_percent_of_the_mean_size": 30.1, "mean_absolute_difference_in_changes_between_members_as_percent_of_their_mean_size": 30.1}}}]}